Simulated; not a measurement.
{"formula": "Lu3AlO6", "space_group": "Cmc2_1", "property": "point defect", "of": {"defect": "O vacancy", "site": ["O", "8b", 0.1609, 0.0178, 0.2749]}, "method": {"name": "DD-RSH-CAM supercell at one k-point, with the atoms held where r²SCAN left them after a search in PBEsol, and corrected for its size", "program": "VASP 6.6.1, with our DFT code for the band gap and the permittivities, and pydefect 0.10.1 for the correction", "known_error": "Seven anion vacancies' levels were 0.2 eV from measured ones on average."}, "notes": ["In our tests on nine oxides of Zn, Cd or main-group metals, DD-RSH-CAM's gap was always wider than the measured one, by 0.7 eV on average. So this gap may be too wide, and levels may lie nearer one edge or both than is given.", "The remaining notes are on the crystal's structure and ground state.", "The gap in r²SCAN is typically 20 to 30% too narrow, by our tests."], "caution": "Some of these results are doubtful; see the notes after them.", "structure": {"cell": {"a": 8.642, "b": 10.806, "c": 5.269}, "sites": [["Lu", "4a", 0, 0.1023, 0], ["Lu", "8b", 0.192, 0.3947, 0.0486], ["Al", "4a", 0, 0.3049, 0.5818], ["O", "4a", 0, 0.2852, 0.2499], ["O", "4a", 0, 0.4572, 0.7091], ["O", "8b", 0.1553, 0.2367, 0.7508], ["O", "8b", 0.1609, 0.0178, 0.2749]], "relaxed_in": "r²SCAN", "starting_structure": "a calculated one from the Materials Project"}, "values": {"host_band_gap_eV": 7.25, "stable_charges": [2, 1, 0], "further_charges_may_be_stable": true, "transition_levels": [{"charges": "+2/+1", "above_valence_band_eV": 4.35, "below_conduction_band_eV": 2.9}, {"charges": "+1/0", "above_valence_band_eV": 5.26, "below_conduction_band_eV": 1.99}]}, "ground_state": {"method": "r²SCAN", "program": "our DFT code", "energy_above_hull_meV_per_atom": 30, "magnetic_order": "none"}, "notes_on_the_results": {"notes": ["Charges from +2 to 0 were calculated, in a supercell of 80 atoms whose images lie 10.1 Å apart. There, at one mean-value k-point, away from Γ, VASP relaxed eight defect structures with PBEsol, and then, with r²SCAN, the best at each charge that the defect held. A relaxation stops, often at its first step in the second functional, once it is predicted to gain under 4 meV more in the first or 8 meV in the second, and that gain is counted. One that runs out of steps may have up to 50 meV left. The size correction (after Kumagai and Oba) uses a static permittivity of 12.8 to 13.6 by axis. Of three sites it is on the one that is lowest at a charge of +2, by 0.83 and 1.10 eV in PBEsol. Its other charges were started only there, and on another site its levels may differ. Of the four sites that O has, only three were calculated.", "VASP then ran DD-RSH-CAM on three of the defect's structures and on the perfect cell, with the atoms held. Those are the states that were stable in r²SCAN or might become so, and the hybrid hasn't tested any other charge. The valence-band top is the perfect cell's highest level, moved by r²SCAN's step from its k-point to the true top, and the gap of 7.2 eV is DD-RSH-CAM's by our DFT code. DD-RSH-CAM's share of exact exchange falls from 100% at short range to 26% at long range, which is the inverse of the crystal's electronic permittivity, and is half way between at 0.3 Å.", "As the Fermi level rises through the gap, the defect's charge goes from +2 to +1, then 0. (+2/+1) lies 4.35 eV above the valence-band top and 2.90 eV below the conduction-band bottom. (+1/0) lies 5.26 eV above the valence-band top and 1.99 eV below the conduction-band bottom. No negative state was found to be stable in the gap.", "Counting from the valence-band top, the study from r²SCAN's energies, in HSE06's gap of 5.8 eV, has (+2/+1) at 3.30 eV; (+1/0) at 4.15 eV. That puts (+2/+1) 2.49 eV and (+1/0) 1.64 eV below HSE06's conduction-band bottom.", "At a charge of +2, its 4 nearest Lu (at first 2.14 to 2.24 Å away) move about 0.2 Å outwards. At a charge of +1, with one unpaired electron and 66% of the atoms' spin on four Lu, its 4 nearest Lu (at first 2.14 to 2.24 Å away) move about 0.1 Å outwards. At a charge of 0, its 4 nearest Lu (at first 2.14 to 2.24 Å away) move by under 0.05 Å on average.", "No run was made at a negative charge, since the search stops where PBEsol shows no level of the defect's own for more electrons, so such a state isn't ruled out."]}, "run_times": {"this_property": ["Our DFT code, r²SCAN DFPT permittivity and Born charges with their ground state (20 atoms, 48 k-points, further k-points of its own for the field's response): 24 s on 16 vCPUs (AMD EPYC).", "Our DFT code, RPA@r²SCAN dielectric matrix at one q-point with its ground state (20 atoms, 2 k-points, 1,026 empty bands, 150 eV screening cutoff): 15 s on 16 vCPUs (AMD EPYC).", "Our DFT code, DD-RSH-CAM single point (20 atoms, 36 k-points): 99 s on 16 vCPUs (Intel Xeon).", "Our DFT code, DD-RSH-CAM's screened stand-in single point with band energies (20 atoms, 36 k-points, bands at 1 k-point): 88 s on 16 vCPUs (AMD EPYC).", "Our DFT code, r²SCAN single point (20 atoms, 48 k-points): 12 s on 4 vCPUs (AMD EPYC).", "Our DFT code, HSE06 single point with band energies (20 atoms, 36 k-points, bands at 1 k-point): 77 s on 16 vCPUs (AMD EPYC).", "Our DFT code, r²SCAN single point with band energies (20 atoms, 90 k-points, bands at 4 k-points): 28 s on 4 vCPUs (AMD EPYC).", "Our DFT code, r²SCAN DFPT Γ-point phonons, permittivity and Born charges with their ground state (20 atoms, 48 k-points, further k-points of its own for the field's response): 64 s on 16 vCPUs (AMD EPYC).", "pydefect, finite-size charge corrections, 10 runs: 2 to 3 s each on 4 vCPUs (AMD EPYC), summing to 24 s.", "Its runs, timed or not, include those on the perfect crystal, and the semilocal search for the defect's structures."]}}